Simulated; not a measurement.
{"property": "hyperfine couplings of a paramagnetic defect, as ESR and ENDOR would see them", "host": "hexagonal La₂O₃", "formula": "La2O3", "defect": "F on a site of O next to Hf on a site of La", "symbol": "F_O–Hf_La", "charge": 1, "spin_S": "1/2", "lies_on": "site 1 of O's 2 kinds (6 La at a mean 2.73 Å in the crystal)", "method": "Every coupling is calculated by DFT, and not measured, in the plane-wave PAW program VASP 6.6.1 (a patched build), with the tensors as in Szász, Hornos, Marsman and Gali (Phys. Rev. B 88, 075202). Each is under its method's name: the screened hybrid HSE06; DD-PBE0, an unscreened hybrid with a share of 1/ε∞ = 0.225 of exact exchange (with ε∞ from r²SCAN in our DFT code); the meta-GGA r²SCAN; or the GGA PBEsol. With less exact exchange a trapped carrier tends to spread further. The cell has 120 sites, on r²SCAN's lattice from our DFT code, with the Γ point alone, a cutoff of 400 eV and the PAW files F, Hf_sv, La_GW and O. The starting structure and the spin came from an earlier search over sites, shapes and spins, in r²SCAN and HSE06 in our DFT code. HSE06 relaxed it at that spin, aiming at forces under 0.05 eV/Å. Each method was then made self-consistent at that one structure and spin, from HSE06's orbitals. The contact term includes VASP's perturbative term for the core's polarisation at F and O, which VASP finds with a GGA's potential in every method. It leaves out the frozen core's polarisation at Hf and La. No quadrupole coupling is given for Hf and La, as the field gradient there depends too much on the PAW file or on spin–orbit coupling. The calculation is scalar-relativistic, with no spin–orbit coupling, and so has no g shift and no orbital term. It has no vibrations either. Nuclear spins, moments and abundances are from EasySpin's table, after Stone (IAEA INDC(NDS)-0658 and 0650).", "lab_check": "For nuclei other than transition-metal guests' own, the method passed its check against 73 measured couplings of 45 centres: HSE06's median error in a coupling's size was 7%, with 65 within 30%. DD-PBE0's was 7%, r²SCAN's 10% and PBEsol's 19%. HSE06's median error in 16 measured quadrupole couplings' sizes was 8%, and 58 of 71 centres had the point group of their source's model. Signs weren't checked, and many of the measured values were read from abstracts or from others' tables. Another 8 measured centres have no finished calculation.", "known_error": "In tests in HSE06 on a few centres, the largest coupling of the atom with the most spin changed by up to 7% in a cell twice as large (5 centres, in SiC, AlN, Si₃N₄ and HfO₂), by up to 3% with a higher cutoff and finer grids (9 centres), and by under 1% when relaxed further (10). In the first two of those tests, weaker couplings changed by up to 11% and 6%. All of those were at the Γ point. For five more centres in smaller cells of InGaZnO₄, In₂O₃ and ZnO, three of them at a mean-value point, the higher cutoff and finer grids changed none by over 4%. In narrower gaps the spin reaches further, and the errors are larger: for Se⁺ in Si, in PBEsol, 512 sites on a mesh changed the nearest Si's coupling by about 20%, and a weaker one by over a factor of two. Each PAW file was tested on a few small radicals or free ions, against all-electron X2C in PySCF in the same functional, with the coupling's operator by our own code. Each isotope below has VASP's error in a for the worst test with s-like spin, and for the worst with pure p or d spin, whose a comes from polarisation alone, where there was such a test. Those errors are percentages of the all-electron HSE06 value, and a positive one lies on the side away from zero. With p or d spin, much of r²SCAN's and PBEsol's difference from HSE06 in a is this error in the core's treatment, so b and the atoms' spins compare the functionals more fairly. The field gradients weren't tested in that way. Quadrupole couplings of B, Zn, Ga, Ge and In may be somewhat off. Searching 61 defects again, with three times the random moves, found a lower state at 7 of their 183 stable charges (4%).", "definitions": "Couplings are for H = S·A·I, with the state's whole spin S, and include the sign of the isotope's magnetic moment. The isotropic part a is the contact term. The axial part b is half of the dipolar principal value of largest size, so an axial tensor has a + 2b along its axis and a − b across it. At g = 2, 28.0 MHz splits a line by 1 mT. Vzz is the electric field gradient's principal value of largest size, and η is |Vxx − Vyy|/|Vzz|. In the methods other than HSE06, b and Vzz are from the principal values whose axes lie nearest to HSE06's. An atom's spin is the net spin, in electrons, of all the space that is nearer to it than to any other atom, so a vacancy's is shared among its neighbours. The parts by angular momentum are those within its PAW sphere, which misses much of a diffuse orbital and can take in some of a neighbour's. Places are in Å from the defect's middle. They and the axes are in the Cartesian frame of the primitive cell below. A small v is a vacancy.", "notes": ["In HSE06 29% of the net spin lies on the half of the cell's atoms that are furthest from the defect and from its main spins, so the cell is too small for this state, and its couplings would be quite different in a real crystal.", "A list of an atom's neighbours stops at twelve, so more can lie within its range of lengths."], "structure_in_HSE06": {"in_words": "One Hf lies 0.41 Å from a 7-fold site of La, with 5 O at 2.00 to 2.13 Å. One F lies on a 6-fold site of O, with 5 La at 2.62 to 2.94 Å, 6 O at 2.92 to 3.20 Å and 1 Hf at 3.27 Å. Those two atoms are 3.27 Å apart.", "atoms_as_element_x_y_z_spin": ["Hf -1.15 0.62 -0.97 0.01", "F 1.15 -0.63 0.97 0.00", "O 0.62 1.55 -0.90 0.04", "O -2.75 1.83 -1.34 0.00", "O -0.86 -1.36 -1.34 0.00", "O -0.99 0.72 -3.03 0.00", "O -2.40 -0.14 0.58 0.00", "La 3.08 -1.62 2.44 0.00", "La -0.94 -1.54 2.39 0.00", "La 1.04 -2.75 -0.69 0.00", "La 2.98 0.77 -0.67 0.13", "O 1.03 -2.66 3.06 0.00", "La 1.02 1.94 2.40 0.00", "O 2.93 0.67 3.03 0.00", "O 2.97 -1.55 -1.27 0.00", "O -0.87 0.72 3.05 0.00", "O -1.01 3.21 1.01 0.00", "La -0.91 -1.55 -3.82 0.00", "La -2.93 1.91 -3.82 0.00", "O 2.97 -3.81 0.88 0.00", "O -0.91 -3.68 0.78 0.00", "La -2.85 -2.66 -0.66 0.00", "La -4.85 0.79 -0.65 0.00", "La 1.06 1.84 -3.72 0.09", "O 4.93 -0.44 0.92 0.00"]}, "spin_on_all_atoms_by_element": {"HSE06": {"F": 0.0, "Hf": 0.01, "La": 0.53, "O": 0.45}, "DD-PBE0": {"F": 0.0, "Hf": 0.01, "La": 0.53, "O": 0.45}, "r²SCAN": {"F": 0.0, "Hf": 0.01, "La": 0.55, "O": 0.43}, "PBEsol": {"F": 0.0, "Hf": 0.02, "La": 0.56, "O": 0.42}}, "isotopes": {"¹⁷⁷Hf": {"I": "7/2", "γ/2π_MHz/T": 1.728, "Q_barn": 3.37, "natural_abundance_percent": 18.6, "tests_on_radicals": {"with pure d spin": "none", "with s-like spin": {"all_electron_a_in_HSE06_MHz": 511, "VASP's_error_percent": {"HSE06": 10, "r²SCAN": 10, "PBEsol": 12}}, "VASP's_error_in_b_in_HSE06_percent": -7}}, "¹⁹F": {"I": "1/2", "γ/2π_MHz/T": 40.078, "natural_abundance_percent": 100.0, "tests_on_radicals": {"with s-like spin": {"all_electron_a_in_HSE06_MHz": 999, "VASP's_error_percent": {"HSE06": -1, "r²SCAN": 7, "PBEsol": 0}}, "with pure p spin": {"all_electron_a_in_HSE06_MHz": 153, "VASP's_error_percent": {"HSE06": 32, "r²SCAN": 205, "PBEsol": 59}}, "VASP's_error_in_b_in_HSE06_percent": 1}}, "¹³⁹La": {"I": "7/2", "γ/2π_MHz/T": 6.061, "Q_barn": 0.2, "natural_abundance_percent": 99.91, "tests_on_radicals": {"with pure d spin": "none", "with s-like spin": {"all_electron_a_in_HSE06_MHz": 2920, "VASP's_error_percent": {"HSE06": -8, "r²SCAN": -11, "PBEsol": -17}}, "VASP's_error_in_b_in_HSE06_percent": -2}}, "¹⁷O": {"I": "5/2", "γ/2π_MHz/T": -5.774, "Q_barn": -0.0256, "natural_abundance_percent": 0.038, "tests_on_radicals": {"with s-like spin": {"all_electron_a_in_HSE06_MHz": -275, "VASP's_error_percent": {"HSE06": 3, "r²SCAN": 15, "PBEsol": 6}}, "with pure p spin": {"all_electron_a_in_HSE06_MHz": -58.8, "VASP's_error_percent": {"HSE06": 5, "r²SCAN": 69, "PBEsol": 19}}, "VASP's_error_in_b_in_HSE06_percent": 2}}}, "about_the_shells": "No symmetry was imposed on the runs. The approximate point group has those of the crystal's operations that keep the nearby atoms within 0.07 Å (0.2 Å in a flexible network, if its bonds match), and the main spins and their couplings within 15%, in HSE06 or on a mesh if one was run. Spins and tensors are averaged over it, since the supercell and its k-point often have less symmetry than the defect. Where they split like nuclei by more than that, the group found is too low. A shell is the nuclei of one element that lie about as far from the defect's middle and whose principal values match within about 5% of the largest, by symmetry or by chance. Its values are their mean, and its place, neighbours and axis are those of one of them. Only the defect's own atoms, those with the most spin and the most strongly coupled are given, and none that lies nearly as close to the defect's image in the next cell. The values are for one frozen structure, whose spin can be gathered on fewer atoms than ESR finds. A real centre that hops or tunnels between like distortions shows their average, and one on another of the host's sites may differ.", "approximate_point_group": "C1", "shells": [{"nucleus": "¹⁷⁷Hf", "count": 1, "role": "the defect's own", "place_Å": "-1.15 0.63 -0.97", "from_the_nearest_atom_with_the_most_spin_Å": 4.15, "neighbours": "5 O at 2.00 to 2.13 Å", "spin_on_each_atom": {"HSE06": 0.013, "DD-PBE0": 0.013, "r²SCAN": 0.014, "PBEsol": 0.017}, "spin_in_its_sphere_in_HSE06": {"s": 0.001, "d": 0.01}, "isotropic_a_MHz": {"HSE06": 18.4, "DD-PBE0": 18.6, "r²SCAN": 16.7, "PBEsol": 20.9}, "axial_b_MHz": {"HSE06": -0.21, "DD-PBE0": -0.21, "r²SCAN": -0.16, "PBEsol": -0.21}, "principal_values_in_HSE06_MHz": [18.8, 18.4, 18.0]}, {"nucleus": "¹⁹F", "count": 1, "role": "the defect's own", "place_Å": "1.15 -0.63 0.97", "from_the_nearest_atom_with_the_most_spin_Å": 2.83, "neighbours": "5 La at 2.62 to 2.94 Å and 2 O at 2.92 Å", "spin_on_each_atom": {"HSE06": 0.002, "DD-PBE0": 0.002, "r²SCAN": 0.002, "PBEsol": 0.003}, "isotropic_a_MHz": {"HSE06": 7.99, "DD-PBE0": 8.14, "r²SCAN": 9.07, "PBEsol": 11.6}, "core's_part_of_a_in_HSE06_MHz": 0.5, "axial_b_MHz": {"HSE06": 0.7, "DD-PBE0": 0.71, "r²SCAN": 0.61, "PBEsol": 0.75}, "principal_values_in_HSE06_MHz": [9.39, 7.79, 6.79], "axis_of_b_in_HSE06": "0.16 0.70 -0.70"}, {"nucleus": "¹³⁹La", "count": 1, "role": "the one with the most spin in HSE06", "place_Å": "2.98 0.77 -0.67", "neighbours": "6 O at 2.33 to 2.80 Å and 1 F at 2.83 Å", "spin_on_each_atom": {"HSE06": 0.129, "DD-PBE0": 0.129, "r²SCAN": 0.129, "PBEsol": 0.119}, "spin_in_its_sphere_in_HSE06": {"s": 0.002, "p": 0.005, "d": 0.049, "f": 0.012}, "isotropic_a_MHz": {"HSE06": 44.4, "DD-PBE0": 43.7, "r²SCAN": 53.7, "PBEsol": 49.5}, "axial_b_MHz": {"HSE06": 9.2, "DD-PBE0": 9.49, "r²SCAN": 8.64, "PBEsol": 9.03}, "principal_values_in_HSE06_MHz": [62.8, 35.7, 34.7], "axis_of_b_in_HSE06": "-0.19 0.89 -0.42"}, {"nucleus": "¹³⁹La", "count": 1, "place_Å": "1.01 4.03 -0.65", "from_the_nearest_atom_with_the_most_spin_Å": 3.81, "neighbours": "7 O at 2.39 to 2.86 Å", "spin_on_each_atom": {"HSE06": 0.126, "DD-PBE0": 0.125, "r²SCAN": 0.125, "PBEsol": 0.116}, "spin_in_its_sphere_in_HSE06": {"s": 0.001, "p": 0.005, "d": 0.05, "f": 0.01}, "isotropic_a_MHz": {"HSE06": 27.7, "DD-PBE0": 27.0, "r²SCAN": 33.2, "PBEsol": 31.2}, "axial_b_MHz": {"HSE06": 9.08, "DD-PBE0": 9.36, "r²SCAN": 8.63, "PBEsol": 8.92}, "principal_values_in_HSE06_MHz": [45.8, 19.1, 18.1], "axis_of_b_in_HSE06": "0.72 -0.54 -0.43"}, {"nucleus": "¹³⁹La", "count": 1, "place_Å": "1.06 1.84 -3.72", "from_the_nearest_atom_with_the_most_spin_Å": 3.76, "neighbours": "7 O at 2.34 to 2.87 Å", "spin_on_each_atom": {"HSE06": 0.091, "DD-PBE0": 0.09, "r²SCAN": 0.089, "PBEsol": 0.086}, "spin_in_its_sphere_in_HSE06": {"s": 0.001, "p": 0.003, "d": 0.039, "f": 0.008}, "isotropic_a_MHz": {"HSE06": 36.4, "DD-PBE0": 36.1, "r²SCAN": 34.8, "PBEsol": 41.4}, "axial_b_MHz": {"HSE06": 4.33, "DD-PBE0": 4.6, "r²SCAN": 4.31, "PBEsol": 4.91}, "principal_values_in_HSE06_MHz": [45.0, 34.9, 29.3], "axis_of_b_in_HSE06": "0.59 0.41 0.69"}, {"nucleus": "¹³⁹La", "count": 1, "place_Å": "3.00 -1.58 -3.72", "from_the_nearest_atom_with_the_most_spin_Å": 3.86, "neighbours": "7 O at 2.33 to 2.77 Å", "spin_on_each_atom": {"HSE06": 0.005, "DD-PBE0": 0.005, "r²SCAN": 0.007, "PBEsol": 0.008}, "spin_in_its_sphere_in_HSE06": {"d": 0.003, "f": 0.002}, "isotropic_a_MHz": {"HSE06": 23.7, "DD-PBE0": 23.9, "r²SCAN": 21.3, "PBEsol": 23.3}, "axial_b_MHz": {"HSE06": -0.41, "DD-PBE0": -0.41, "r²SCAN": -0.4, "PBEsol": -0.38}, "principal_values_in_HSE06_MHz": [24.2, 24.0, 22.9], "axis_of_b_in_HSE06": "0.07 -0.34 0.94"}, {"nucleus": "¹³⁹La", "count": 1, "place_Å": "-0.97 5.27 -3.74", "from_the_nearest_atom_with_the_most_spin_Å": 6.73, "neighbours": "7 O at 2.33 to 2.79 Å", "spin_on_each_atom": {"HSE06": 0.005, "DD-PBE0": 0.005, "r²SCAN": 0.007, "PBEsol": 0.008}, "spin_in_its_sphere_in_HSE06": {"d": 0.003, "f": 0.002}, "isotropic_a_MHz": {"HSE06": 23.0, "DD-PBE0": 23.2, "r²SCAN": 20.5, "PBEsol": 23.1}, "axial_b_MHz": {"HSE06": -0.36, "DD-PBE0": -0.37, "r²SCAN": -0.37, "PBEsol": -0.37}, "principal_values_in_HSE06_MHz": [23.5, 23.2, 22.3], "axis_of_b_in_HSE06": "-0.15 0.16 0.97"}, {"nucleus": "¹⁷O", "count": 1, "place_Å": "2.96 0.64 -3.04", "from_the_nearest_atom_with_the_most_spin_Å": 2.38, "neighbours": "4 La at 2.33 to 2.38 Å", "spin_on_each_atom": {"HSE06": 0.079, "DD-PBE0": 0.078, "r²SCAN": 0.072, "PBEsol": 0.065}, "spin_in_its_sphere_in_HSE06": {"p": 0.017}, "isotropic_a_MHz": {"HSE06": -2.87, "DD-PBE0": -2.72, "r²SCAN": -4.72, "PBEsol": -0.54}, "core's_part_of_a_in_HSE06_MHz": 3.02, "axial_b_MHz": {"HSE06": -4.19, "DD-PBE0": -4.2, "r²SCAN": -4.15, "PBEsol": -3.14}, "principal_values_in_HSE06_MHz": [-11.3, 1.42, 1.23], "axis_of_b_in_HSE06": "0.00 0.96 0.28", "quadrupole_coupling_eQVzz/h_MHz": {"HSE06": 0.92, "DD-PBE0": 0.92, "r²SCAN": 0.83, "PBEsol": 0.75}, "η_in_HSE06": 0.43}], "agreement_between_methods": {"about": "Each is against HSE06. The overlap is 1 − Σ|s − s′|/Σ(|s| + |s′|) over all atoms, and is 1 where their spins are the same. The counts and the mean are over the shells above that have a principal value of 5 MHz or more in HSE06, and the mean is of the changes' sizes, in the principal value whose axis lies nearest to that of HSE06's largest. DD-PBE0 has nearly HSE06's share of exact exchange in this host, so their agreement is little test.", "DD-PBE0": {"overlap_of_the_atoms'_spins": 1.0, "shells_with_the_same_sign_of_a": "8 of 8", "same_strongest_shell": true, "mean_change_in_the_largest_principal_value_percent": 1}, "r²SCAN": {"overlap_of_the_atoms'_spins": 0.97, "shells_with_the_same_sign_of_a": "8 of 8", "same_strongest_shell": true, "mean_change_in_the_largest_principal_value_percent": 10}, "PBEsol": {"overlap_of_the_atoms'_spins": 0.92, "shells_with_the_same_sign_of_a": "8 of 8", "same_strongest_shell": true, "mean_change_in_the_largest_principal_value_percent": 15}}, "host_crystal": {"space_group": "P-3m1", "primitive_cell_Å": ["3.9352 0.0000 0.0000", "-1.9676 3.4080 0.0000", "0.0000 0.0000 6.1270"], "supercell_matrix": [[2, 4, 0], [2, -2, 0], [-1, -2, -2]], "nearest_image_Å": 13.6}, "run_times": ["a rough start in PBEsol or PBEsol+U, an HSE06 relaxation, and the couplings in HSE06 and then in the three other methods, in VASP (120 atoms): 14,304 s on 16 vCPUs (AMD EPYC)."]}